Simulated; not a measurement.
{"series": "Core levels of the products of the adsorption of the halogens on bare Cu(111)", "what_changes": "the halogen", "about": "These values are gathered from the members' own records, and the series may have further members that aren't given here. A pair of members is compared in the methods that have both. The methods disagree on it if two put it in opposite orders, each by more than any stated margin, and it's otherwise too close to tell if one is within that margin. Signs are counted likewise. A percentage is null where the mean size is within the margin. Agreement between methods doesn't show that they're right.", "quantities": [{"quantity": "shift of the named atom's line from the free molecule's, in eV", "methods_and_checks": ["Plane-wave PAW DFT in VASP 6.6.1, as the difference of total energies with and without a core hole, corrected on a surface for the hole's periodic images. Each functional takes the same structure, which r²SCAN+rVV10 in our DFT code relaxed, mostly from a learned potential's proposal. Each element's binding energies are tied to one measured line, so the functionals' agreement on their size shows little, and it's their changes between members that test them. The runs have a frozen core, and on our test molecules r²SCAN's 2p shifts of Al, Si, P and S were on average 6 to 7% larger than all-electron PySCF's, by up to 0.6 eV, and some metals' were off by as large a share or more. A small shift whose initial- and final-state parts nearly cancel can be off by a larger one. A member with unlike atoms of an element gives the sort that its note names. Unless the quantity names an element, that atom can be of another element from one member to the next, as the one that binds comes first. Outside metals each face has its own zero, its vacuum level, so a change of binding energy between faces includes that of their potentials, and spectra wouldn't show it as it stands. Members can differ in their site and coverage, and their own records have the known errors."], "members": [{"member": "F2", "note": "1s of F, bonded to 3 Cu of the surface; counted from free F2's F bonded to F; its sort is unchecked against measurements", "r²SCAN": -8.88, "RPBE": -9.02, "PBEsol": -8.8}, {"member": "Cl2", "note": "2p3/2 of Cl, bonded to 3 Cu of the surface; counted from free Cl2's Cl bonded to Cl", "r²SCAN": -4.77, "RPBE": -4.86, "PBEsol": -4.62}, {"member": "Br2", "note": "3d5/2 of Br, bonded to 3 Cu of the surface; counted from free Br2's Br bonded to Br", "r²SCAN": -3.91, "RPBE": -3.97, "PBEsol": -3.76}], "agreement": {"margin": 0.1, "all methods": {"on_each_member's_sign": {"agree": 3, "disagree": 0}, "on_each_pair's_order": {"agree": 3, "disagree": 0}}, "RPBE against r²SCAN": {"on_each_member's_sign": {"agree": 3, "disagree": 0}, "on_each_pair's_order": {"agree": 3, "disagree": 0}, "mean_difference": -0.0967, "mean_absolute_difference_as_percent_of_the_mean_size": 1.7, "mean_absolute_difference_in_changes_between_members_as_percent_of_their_mean_size": 1.6}, "PBEsol against r²SCAN": {"on_each_member's_sign": {"agree": 3, "disagree": 0}, "on_each_pair's_order": {"agree": 3, "disagree": 0}, "mean_difference": 0.127, "mean_absolute_difference_as_percent_of_the_mean_size": 2.2, "mean_absolute_difference_in_changes_between_members_as_percent_of_their_mean_size": 1.4}}}, {"quantity": "shift from the substrate's own line, of a surface atom that the species has changed, in eV", "methods_and_checks": ["Plane-wave PAW DFT in VASP 6.6.1, as the difference of total energies with and without a core hole, corrected on a surface for the hole's periodic images. Each functional takes the same structure, which r²SCAN+rVV10 in our DFT code relaxed, mostly from a learned potential's proposal. Each element's binding energies are tied to one measured line, so the functionals' agreement on their size shows little, and it's their changes between members that test them. The runs have a frozen core, and on our test molecules r²SCAN's 2p shifts of Al, Si, P and S were on average 6 to 7% larger than all-electron PySCF's, by up to 0.6 eV, and some metals' were off by as large a share or more. A small shift whose initial- and final-state parts nearly cancel can be off by a larger one. A member with unlike atoms of an element gives the sort that its note names. Unless the quantity names an element, that atom can be of another element from one member to the next, as the one that binds comes first. Outside metals each face has its own zero, its vacuum level, so a change of binding energy between faces includes that of their potentials, and spectra wouldn't show it as it stands. Members can differ in their site and coverage, and their own records have the known errors."], "members": [{"member": "F2", "note": "2p3/2 of surface Cu bonded to 9 Cu, and to F of the species; its sort is unchecked against measurements", "r²SCAN": -0.45, "RPBE": -0.46, "PBEsol": -0.46}, {"member": "Cl2", "note": "2p3/2 of surface Cu bonded to 9 Cu, and to Cl of the species", "r²SCAN": -0.22, "RPBE": -0.23, "PBEsol": -0.23}, {"member": "Br2", "note": "2p3/2 of surface Cu bonded to 9 Cu, and to Br of the species", "r²SCAN": -0.19, "RPBE": -0.19, "PBEsol": -0.19}, {"member": "I2", "note": "2p3/2 of surface Cu bonded to 9 Cu, and to I of the species; its sort is unchecked against measurements", "r²SCAN": -0.1, "RPBE": -0.11, "PBEsol": -0.11}], "agreement": {"margin": 0.1, "all methods": {"on_each_member's_sign": {"agree": 3, "disagree": 0, "too_close_to_tell": 1}, "on_each_pair's_order": {"agree": 4, "disagree": 0, "too_close_to_tell": 2}}, "RPBE against r²SCAN": {"on_each_member's_sign": {"agree": 3, "disagree": 0, "too_close_to_tell": 1}, "on_each_pair's_order": {"agree": 4, "disagree": 0, "too_close_to_tell": 2}, "mean_difference": -0.0075, "mean_absolute_difference_as_percent_of_the_mean_size": 3.1, "mean_absolute_difference_in_changes_between_members_as_percent_of_their_mean_size": 2.8}, "PBEsol against r²SCAN": {"on_each_member's_sign": {"agree": 3, "disagree": 0, "too_close_to_tell": 1}, "on_each_pair's_order": {"agree": 4, "disagree": 0, "too_close_to_tell": 2}, "mean_difference": -0.0075, "mean_absolute_difference_as_percent_of_the_mean_size": 3.1, "mean_absolute_difference_in_changes_between_members_as_percent_of_their_mean_size": 2.8}}}]}